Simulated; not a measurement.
{"material": "amorphous Ge₂₂S₆₅Se₁₃", "nominal_atomic_percent": {"Ge": 22.0, "S": 65.0, "Se": 13.0}, "how_its_cells_were_made": "A learned potential (a NEP) cooled 6 melts of about 100 atoms (starting temperature 1200 K) at 0.7 K/ps, under 0.3 GPa, and another, PET-MAD, annealed them. VASP, in r²SCAN+rVV10 without spin, then relaxed each glass's atoms and volume at 0 K. The melts were cooled under a load, which was chosen to bring six trial glasses near their measured densities. So fast a quench leaves more disorder than a real glass has, and the composition may really crystallise or unmix.", "cell": "Number 4 of 6. One cell's values scatter about the glass's.", "atoms_in_the_cell": {"Ge": 22, "S": 65, "Se": 13}, "structure": {"method": "A learned potential's quench, last relaxed in r²SCAN+rVV10 by our DFT code.", "cubic_cell_side_angstrom": 14.21, "positions_angstrom": {"Ge": [[2.95, 6.26, 4.05], [9.64, 3.06, 8.83], [0.98, 12.69, 7.63], [14.04, 4.76, 12.26], [7.8, 9.06, 7.12], [6.86, 0.76, 12.09], [11.59, 13.17, 1.19], [8.99, 13.9, 9.73], [1.58, 4.87, 9.51], [13.0, 9.49, 12.19], [8.94, 12.31, 12.92], [1.47, 9.59, 13.13], [6.7, 10.52, 4.17], [2.58, 8.35, 2.08], [5.55, 3.2, 13.86], [8.48, 3.52, 5.87], [4.78, 13.21, 5.11], [11.27, 6.52, 13.38], [7.28, 5.65, 8.13], [7.72, 12.54, 6.66], [0.72, 11.89, 10.83], [7.81, 3.63, 2.51]], "S": [[1.4, 4.14, 7.41], [8.29, 12.02, 4.57], [5.28, 13.84, 3.03], [0.91, 14.13, 10.57], [13.77, 9.78, 0.08], [1.36, 10.93, 8.92], [10.15, 7.13, 1.03], [6.91, 5.66, 2.71], [10.11, 0.4, 2.12], [5.53, 4.41, 8.84], [10.04, 1.58, 10.46], [2.9, 0.15, 5.49], [2.2, 11.59, 12.47], [10.66, 4.08, 5.96], [11.47, 3.12, 13.49], [8.66, 0.25, 13.34], [7.41, 5.47, 5.9], [0.45, 0.42, 0.43], [1.24, 6.66, 2.67], [9.97, 3.83, 1.87], [7.3, 8.54, 5.01], [3.09, 6.57, 9.65], [12.88, 12.49, 2.89], [6.62, 2.2, 1.31], [10.63, 5.69, 2.44], [13.23, 10.87, 6.03], [10.02, 9.16, 7.48], [7.65, 2.27, 4.27], [6.79, 5.99, 0.67], [0.72, 11.96, 5.53], [4.43, 7.68, 3.12], [12.77, 11.46, 11.18], [3.49, 4.1, 4.4], [11.73, 13.3, 4.45], [0.64, 8.51, 11.38], [6.89, 10.92, 7.93], [0.82, 5.98, 6.66], [0.83, 2.33, 3.05], [4.93, 5.3, 0.07], [11.38, 2.86, 7.45], [10.74, 7.6, 6.33], [9.63, 12.05, 10.81], [6.74, 7.75, 8.6], [4.73, 5.56, 10.34], [13.27, 0.42, 9.89], [6.85, 9.98, 1.99], [12.95, 13.98, 13.78], [6.53, 11.79, 0.89], [11.53, 8.43, 4.61], [11.33, 0.94, 3.71], [13.76, 5.55, 10.18], [6.14, 14.09, 6.62], [0.04, 2.37, 1.21], [4.66, 10.98, 5.02], [3.4, 13.49, 2.22], [13.37, 6.05, 13.94], [1.75, 10.33, 2.65], [7.88, 2.37, 7.67], [13.02, 2.76, 12.2], [3.87, 1.76, 13.44], [5.05, 0.06, 13.27], [6.96, 11.23, 13.19], [9.18, 5.23, 9.28], [6.79, 14.1, 10.04], [2.24, 3.19, 10.81]], "Se": [[13.15, 13.89, 7.75], [10.98, 8.33, 11.85], [2.16, 4.46, 12.63], [3.34, 11.45, 1.43], [2.71, 0.1, 7.69], [13.63, 8.84, 5.09], [3.27, 8.39, 14.03], [3.0, 2.94, 2.63], [10.4, 11.32, 0.28], [2.65, 7.14, 6.22], [9.72, 13.39, 7.54], [10.22, 4.61, 12.41], [6.89, 3.1, 11.92]]}}, "density": {"method": "The volume that VASP's r²SCAN+rVV10 gave after the learned potential's quench.", "known_error": "It was about 4% under the measured density in 32 chalcogenide glasses and films.", "g_per_cm3": 2.72}, "thermal_conductivity": {"method": "Calculated by the harmonic theory of Allen and Feldman, in r²SCAN+rVV10 without spin, by our plane-wave PAW DFT code. That relaxed the cell's atoms again at its volume, to 0.003 eV/Å, and found its force constants by perturbation theory, at 300 eV and Γ. They were interpolated to 4×4×4 wavevectors, with the long-ranged forces of the Born charges. A mode's diffusivity sums its couplings to the others by the heat flux, and we gave that sum's delta function a Gaussian's standard deviation of 0.58 meV, which is four spacings of the lower half of the modes. The modes have Bose–Einstein statistics, and the structure is frozen at every temperature. Anharmonicity, the long free paths of sound waves, any electrons' heat and a film's interfaces are left out.", "known_error": "It usually reads low, and it failed its check on changes. For about 35 chalcogenide glasses and films at room temperature, it gave a median of about 0.75 of the measured value, and 0.6 to 1.15 for eight in ten. Most bulk selenides read about 0.7, as did Ge₂Sb₂Te₅, the best-measured film, while one laboratory's films and two Te-rich glasses mostly read high. It followed the changes among bulk Ge–Ga–Se glasses, but among like tellurides it did worse than assuming none. Other temperatures are unchecked, and many such glasses soften or crystallise below 600 K.", "at_300_k_w_per_m_k": 0.16, "along_x_y_and_z_at_300_k_w_per_m_k": [0.134, 0.15, 0.197], "by_temperature_w_per_m_k": {"100 K": 0.135, "150 K": 0.148, "200 K": 0.154, "250 K": 0.158, "300 K": 0.16, "400 K": 0.163, "500 K": 0.164, "600 K": 0.165}}, "dielectric_response": {"method": "Perturbation theory in r²SCAN+rVV10 by our DFT code, on one shifted k-point, with the ions' part from the harmonic modes at Γ. One soft mode can dominate that part in a cell.", "known_error": "These weren't checked against measurements, and defect levels in a quenched cell's gap can inflate them. In 99 chalcogenide cells the electronic constant was a median 6% above that of a method in VASP, and the static one 9%.", "electronic_dielectric_constant": 4.65, "static_dielectric_constant": 5.85, "mean_born_charges_e": {"Ge": 2.44, "S": -0.71, "Se": -0.56}}, "run_times": ["r²SCAN+rVV10 relaxation, perturbation theory with a field and Allen–Feldman sums in our DFT code (100 atoms): 544 s on 16 vCPUs (AMD EPYC)."]}